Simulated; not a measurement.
{"formula": "NaLiBe2F6", "space_group": "C2/c", "property": "Bader charges", "method": {"name": "r²SCAN, with Bader's analysis of the density", "program": "our DFT code", "known_error": "In our tests on over 100 crystals, our DFT code's and VASP's mean charges of an element differed by 0.01 e in the median, and by about 0.3 e at most, in perchlorates, where our DFT code's match a calculation with all the electrons."}, "notes": ["A Bader charge is not an oxidation state: in a salt it's usually smaller, and in an alloy it also counts how the atoms share the space.", "Our own script averages the atoms' charges, and gives any maximum of the density on a bond between two like atoms of a non-metal or metalloid to those atoms.", "The remaining notes are on the crystal's structure and ground state.", "The gap of a halide in r²SCAN is typically 25 to 35% too narrow, by our tests."], "caution": "The crystal's structure or ground state is in some doubt; see the notes after the results.", "structure": {"cell": {"a": 9.498, "b": 9.421, "c": 5.196, "beta": 109.8}, "sites": [["Na", "4e", 0, 0.1053, 0.25], ["Li", "4e", 0, 0.7666, 0.25], ["Be", "8f", 0.1955, 0.4178, 0.2044], ["F", "8f", 0.1157, 0.2782, 0.1052], ["F", "8f", 0.1317, 0.0943, 0.69], ["F", "8f", 0.1511, 0.4763, 0.4527]], "relaxed_in": "r²SCAN", "starting_structure": "a calculated one from the Alexandria database"}, "values": {"mean_charges_e": {"Na": 0.9, "Li": 0.92, "Be": 1.79, "F": -0.9}, "mean_basin_volumes_Å3": {"Na": 7.8, "Li": 3.3, "Be": 1.3, "F": 16.0}}, "ground_state": {"method": "r²SCAN", "program": "our DFT code", "energy_above_hull_meV_per_atom": 22, "magnetic_order": "none"}, "notes_on_the_results": {"notes": ["The remaining notes are on the crystal's structure and ground state.", "The crystal lies 22 meV per atom above another structure of this formula, one from our own calculations in space group C2/c too but with its atoms arranged differently."]}, "run_times": {"this_property": ["Our DFT code, r²SCAN single point with Bader charges (20 atoms, 168 k-points): 8 s on 16 vCPUs (Intel Xeon)."]}}